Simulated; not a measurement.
{"series": "dissociative adsorption, as the site changes (reaction: NH₃(g) → NH₂* + H*; crystal: AlN; face: (10-10); cover of the other sites: none)", "what_changes": "the site", "about": "These values are gathered from the members' own records, and the series may have further members that aren't given here. A pair of members is compared in the methods that have both. The methods disagree on it if two put it in opposite orders, each by more than any stated margin, and it's otherwise too close to tell if one is within that margin. Signs are counted likewise. A percentage is null where the mean size is within the margin. Agreement between methods doesn't show that they're right.", "quantities": [{"quantity": "the barrier from the lowest earlier minimum on the surface to the saddle, in eV", "methods_and_checks": ["Plane-wave PAW DFT on slabs in the DFT code, with no zero-point terms. A learned potential proposed the structures, r²SCAN+rVV10 converged them, and any other method is a single point on those. This sort of step missed our check against measurements. Against 3 measured activation energies of hydrides' and HCl's sticking on Si(001) and Ge(001), with zero-point terms added and the lowest of our mechanisms for each, r²SCAN+rVV10 was off by 0.33 eV on average (98% of their mean size), and too low in each. On the same structures the error was 0.26 eV (77%) in HSE06-D3(BJ), 0.21 eV (62%) in rev-vdW-DF2, 0.19 eV (57%) in RPBE. An apparent activation energy of sticking is only a rough measure of the saddle's energy from the gas. RPBE has no dispersion term, so can put a state that dispersion binds, as it does a large adsorbed molecule, far too high. The methods' agreement is therefore also counted without it."], "members": [{"member": "at two bonded surface atoms (bare Al and bare N)", "note": "In its lowest product a fragment is also bonded to a further atom of the surface, and other members may have missed such a form.", "r²SCAN+rVV10": 0.77, "HSE06-D3(BJ)": 0.78, "rev-vdW-DF2": 0.76, "RPBE": 0.73, "ωB97M-V": 0.87}, {"member": "at two top atoms that face each other across a trough (bare Al and bare N)", "r²SCAN+rVV10": 0.14, "HSE06-D3(BJ)": 0.16, "rev-vdW-DF2": 0.14, "RPBE": 0.16, "ωB97M-V": 0.24}], "agreement": {"margin": 0.03, "all methods but RPBE": {"on_each_member's_sign": {"agree": 2, "disagree": 0}, "on_each_pair's_order": {"agree": 1, "disagree": 0}}, "all methods": {"on_each_member's_sign": {"agree": 2, "disagree": 0}, "on_each_pair's_order": {"agree": 1, "disagree": 0}}, "HSE06-D3(BJ) against r²SCAN+rVV10": {"on_each_member's_sign": {"agree": 2, "disagree": 0}, "on_each_pair's_order": {"agree": 1, "disagree": 0}, "mean_difference": 0.015, "mean_absolute_difference_as_percent_of_the_mean_size": 3.3, "mean_absolute_difference_in_changes_between_members_as_percent_of_their_mean_size": 1.6}, "rev-vdW-DF2 against r²SCAN+rVV10": {"on_each_member's_sign": {"agree": 2, "disagree": 0}, "on_each_pair's_order": {"agree": 1, "disagree": 0}, "mean_difference": -0.005, "mean_absolute_difference_as_percent_of_the_mean_size": 1.1, "mean_absolute_difference_in_changes_between_members_as_percent_of_their_mean_size": 1.6}, "ωB97M-V against r²SCAN+rVV10": {"on_each_member's_sign": {"agree": 2, "disagree": 0}, "on_each_pair's_order": {"agree": 1, "disagree": 0}, "mean_difference": 0.1, "mean_absolute_difference_as_percent_of_the_mean_size": 22.0, "mean_absolute_difference_in_changes_between_members_as_percent_of_their_mean_size": 0.0}, "RPBE against r²SCAN+rVV10": {"on_each_member's_sign": {"agree": 2, "disagree": 0}, "on_each_pair's_order": {"agree": 1, "disagree": 0}, "mean_difference": -0.01, "mean_absolute_difference_as_percent_of_the_mean_size": 6.6, "mean_absolute_difference_in_changes_between_members_as_percent_of_their_mean_size": 9.5}}}, {"quantity": "the largest rise on the whole way from the reactants to the products, any desorption included, in eV", "methods_and_checks": ["Plane-wave PAW DFT on slabs in the DFT code, with no zero-point terms. A learned potential proposed the structures, r²SCAN+rVV10 converged them, and any other method is a single point on those. This sort of step missed our check against measurements. Against 3 measured activation energies of hydrides' and HCl's sticking on Si(001) and Ge(001), with zero-point terms added and the lowest of our mechanisms for each, r²SCAN+rVV10 was off by 0.33 eV on average (98% of their mean size), and too low in each. On the same structures the error was 0.26 eV (77%) in HSE06-D3(BJ), 0.21 eV (62%) in rev-vdW-DF2, 0.19 eV (57%) in RPBE. An apparent activation energy of sticking is only a rough measure of the saddle's energy from the gas. RPBE has no dispersion term, so can put a state that dispersion binds, as it does a large adsorbed molecule, far too high. The methods' agreement is therefore also counted without it."], "members": [{"member": "at two bonded surface atoms (bare Al and bare N)", "note": "In its lowest product a fragment is also bonded to a further atom of the surface, and other members may have missed such a form.", "r²SCAN+rVV10": 0.77, "HSE06-D3(BJ)": 0.78, "rev-vdW-DF2": 0.76, "RPBE": 0.73, "ωB97M-V": 0.87}, {"member": "at two top atoms that face each other across a trough (bare Al and bare N)", "r²SCAN+rVV10": 0.14, "HSE06-D3(BJ)": 0.16, "rev-vdW-DF2": 0.14, "RPBE": 0.16, "ωB97M-V": 0.24}], "agreement": {"margin": 0.03, "all methods but RPBE": {"on_each_member's_sign": {"agree": 2, "disagree": 0}, "on_each_pair's_order": {"agree": 1, "disagree": 0}}, "all methods": {"on_each_member's_sign": {"agree": 2, "disagree": 0}, "on_each_pair's_order": {"agree": 1, "disagree": 0}}, "HSE06-D3(BJ) against r²SCAN+rVV10": {"on_each_member's_sign": {"agree": 2, "disagree": 0}, "on_each_pair's_order": {"agree": 1, "disagree": 0}, "mean_difference": 0.015, "mean_absolute_difference_as_percent_of_the_mean_size": 3.3, "mean_absolute_difference_in_changes_between_members_as_percent_of_their_mean_size": 1.6}, "rev-vdW-DF2 against r²SCAN+rVV10": {"on_each_member's_sign": {"agree": 2, "disagree": 0}, "on_each_pair's_order": {"agree": 1, "disagree": 0}, "mean_difference": -0.005, "mean_absolute_difference_as_percent_of_the_mean_size": 1.1, "mean_absolute_difference_in_changes_between_members_as_percent_of_their_mean_size": 1.6}, "ωB97M-V against r²SCAN+rVV10": {"on_each_member's_sign": {"agree": 2, "disagree": 0}, "on_each_pair's_order": {"agree": 1, "disagree": 0}, "mean_difference": 0.1, "mean_absolute_difference_as_percent_of_the_mean_size": 22.0, "mean_absolute_difference_in_changes_between_members_as_percent_of_their_mean_size": 0.0}, "RPBE against r²SCAN+rVV10": {"on_each_member's_sign": {"agree": 2, "disagree": 0}, "on_each_pair's_order": {"agree": 1, "disagree": 0}, "mean_difference": -0.01, "mean_absolute_difference_as_percent_of_the_mean_size": 6.6, "mean_absolute_difference_in_changes_between_members_as_percent_of_their_mean_size": 9.5}}}, {"quantity": "the saddle's energy from the gas, in eV", "methods_and_checks": ["Plane-wave PAW DFT on slabs in the DFT code, with no zero-point terms. A learned potential proposed the structures, r²SCAN+rVV10 converged them, and any other method is a single point on those. This sort of step missed our check against measurements. Against 3 measured activation energies of hydrides' and HCl's sticking on Si(001) and Ge(001), with zero-point terms added and the lowest of our mechanisms for each, r²SCAN+rVV10 was off by 0.33 eV on average (98% of their mean size), and too low in each. On the same structures the error was 0.26 eV (77%) in HSE06-D3(BJ), 0.21 eV (62%) in rev-vdW-DF2, 0.19 eV (57%) in RPBE. An apparent activation energy of sticking is only a rough measure of the saddle's energy from the gas. RPBE has no dispersion term, so can put a state that dispersion binds, as it does a large adsorbed molecule, far too high. The methods' agreement is therefore also counted without it."], "members": [{"member": "at two bonded surface atoms (bare Al and bare N)", "note": "In its lowest product a fragment is also bonded to a further atom of the surface, and other members may have missed such a form.", "r²SCAN+rVV10": -1.18, "HSE06-D3(BJ)": -1.18, "rev-vdW-DF2": -1.06, "RPBE": -0.65, "ωB97M-V": -1.03}, {"member": "at two top atoms that face each other across a trough (bare Al and bare N)", "r²SCAN+rVV10": -1.81, "HSE06-D3(BJ)": -1.8, "rev-vdW-DF2": -1.68, "RPBE": -1.21, "ωB97M-V": -1.65}], "agreement": {"margin": 0.03, "all methods but RPBE": {"on_each_member's_sign": {"agree": 2, "disagree": 0}, "on_each_pair's_order": {"agree": 1, "disagree": 0}}, "all methods": {"on_each_member's_sign": {"agree": 2, "disagree": 0}, "on_each_pair's_order": {"agree": 1, "disagree": 0}}, "HSE06-D3(BJ) against r²SCAN+rVV10": {"on_each_member's_sign": {"agree": 2, "disagree": 0}, "on_each_pair's_order": {"agree": 1, "disagree": 0}, "mean_difference": 0.005, "mean_absolute_difference_as_percent_of_the_mean_size": 0.3, "mean_absolute_difference_in_changes_between_members_as_percent_of_their_mean_size": 1.6}, "rev-vdW-DF2 against r²SCAN+rVV10": {"on_each_member's_sign": {"agree": 2, "disagree": 0}, "on_each_pair's_order": {"agree": 1, "disagree": 0}, "mean_difference": 0.125, "mean_absolute_difference_as_percent_of_the_mean_size": 8.4, "mean_absolute_difference_in_changes_between_members_as_percent_of_their_mean_size": 1.6}, "ωB97M-V against r²SCAN+rVV10": {"on_each_member's_sign": {"agree": 2, "disagree": 0}, "on_each_pair's_order": {"agree": 1, "disagree": 0}, "mean_difference": 0.155, "mean_absolute_difference_as_percent_of_the_mean_size": 10.4, "mean_absolute_difference_in_changes_between_members_as_percent_of_their_mean_size": 1.6}, "RPBE against r²SCAN+rVV10": {"on_each_member's_sign": {"agree": 2, "disagree": 0}, "on_each_pair's_order": {"agree": 1, "disagree": 0}, "mean_difference": 0.565, "mean_absolute_difference_as_percent_of_the_mean_size": 37.8, "mean_absolute_difference_in_changes_between_members_as_percent_of_their_mean_size": 11.1}}}, {"quantity": "the adsorption energy, in eV", "methods_and_checks": ["Plane-wave PAW DFT on slabs in the DFT code, with no zero-point terms. A learned potential proposed the structures, r²SCAN+rVV10 converged them, and any other method is a single point on those. This sort of step missed our check against measurements. Against 3 measured activation energies of hydrides' and HCl's sticking on Si(001) and Ge(001), with zero-point terms added and the lowest of our mechanisms for each, r²SCAN+rVV10 was off by 0.33 eV on average (98% of their mean size), and too low in each. On the same structures the error was 0.26 eV (77%) in HSE06-D3(BJ), 0.21 eV (62%) in rev-vdW-DF2, 0.19 eV (57%) in RPBE. An apparent activation energy of sticking is only a rough measure of the saddle's energy from the gas. RPBE has no dispersion term, so can put a state that dispersion binds, as it does a large adsorbed molecule, far too high. The methods' agreement is therefore also counted without it."], "members": [{"member": "at two bonded surface atoms (bare Al and bare N)", "note": "In its lowest product a fragment is also bonded to a further atom of the surface, and other members may have missed such a form.", "r²SCAN+rVV10": -1.95, "HSE06-D3(BJ)": -1.96, "rev-vdW-DF2": -1.82, "RPBE": -1.37, "ωB97M-V": -1.89}, {"member": "at two top atoms that face each other across a trough (bare Al and bare N)", "r²SCAN+rVV10": -1.95, "HSE06-D3(BJ)": -1.96, "rev-vdW-DF2": -1.82, "RPBE": -1.37, "ωB97M-V": -1.89}], "agreement": {"margin": 0.03, "all methods but RPBE": {"on_each_member's_sign": {"agree": 2, "disagree": 0}, "on_each_pair's_order": {"agree": 0, "disagree": 0, "too_close_to_tell": 1}}, "all methods": {"on_each_member's_sign": {"agree": 2, "disagree": 0}, "on_each_pair's_order": {"agree": 0, "disagree": 0, "too_close_to_tell": 1}}, "HSE06-D3(BJ) against r²SCAN+rVV10": {"on_each_member's_sign": {"agree": 2, "disagree": 0}, "on_each_pair's_order": {"agree": 0, "disagree": 0, "too_close_to_tell": 1}, "mean_difference": -0.01, "mean_absolute_difference_as_percent_of_the_mean_size": 0.5, "mean_absolute_difference_in_changes_between_members_as_percent_of_their_mean_size": null}, "rev-vdW-DF2 against r²SCAN+rVV10": {"on_each_member's_sign": {"agree": 2, "disagree": 0}, "on_each_pair's_order": {"agree": 0, "disagree": 0, "too_close_to_tell": 1}, "mean_difference": 0.13, "mean_absolute_difference_as_percent_of_the_mean_size": 6.7, "mean_absolute_difference_in_changes_between_members_as_percent_of_their_mean_size": null}, "ωB97M-V against r²SCAN+rVV10": {"on_each_member's_sign": {"agree": 2, "disagree": 0}, "on_each_pair's_order": {"agree": 0, "disagree": 0, "too_close_to_tell": 1}, "mean_difference": 0.06, "mean_absolute_difference_as_percent_of_the_mean_size": 3.1, "mean_absolute_difference_in_changes_between_members_as_percent_of_their_mean_size": null}, "RPBE against r²SCAN+rVV10": {"on_each_member's_sign": {"agree": 2, "disagree": 0}, "on_each_pair's_order": {"agree": 0, "disagree": 0, "too_close_to_tell": 1}, "mean_difference": 0.58, "mean_absolute_difference_as_percent_of_the_mean_size": 29.7, "mean_absolute_difference_in_changes_between_members_as_percent_of_their_mean_size": null}}}, {"quantity": "the reaction energy, in eV", "methods_and_checks": ["Plane-wave PAW DFT on slabs in the DFT code, with no zero-point terms. A learned potential proposed the structures, r²SCAN+rVV10 converged them, and any other method is a single point on those. This sort of step missed our check against measurements. Against 3 measured activation energies of hydrides' and HCl's sticking on Si(001) and Ge(001), with zero-point terms added and the lowest of our mechanisms for each, r²SCAN+rVV10 was off by 0.33 eV on average (98% of their mean size), and too low in each. On the same structures the error was 0.26 eV (77%) in HSE06-D3(BJ), 0.21 eV (62%) in rev-vdW-DF2, 0.19 eV (57%) in RPBE. An apparent activation energy of sticking is only a rough measure of the saddle's energy from the gas. RPBE has no dispersion term, so can put a state that dispersion binds, as it does a large adsorbed molecule, far too high. The methods' agreement is therefore also counted without it."], "members": [{"member": "at two bonded surface atoms (bare Al and bare N)", "note": "In its lowest product a fragment is also bonded to a further atom of the surface, and other members may have missed such a form.", "r²SCAN+rVV10": -2.75, "HSE06-D3(BJ)": -2.74, "rev-vdW-DF2": -2.59, "RPBE": -2.16, "ωB97M-V": -2.74}, {"member": "at two top atoms that face each other across a trough (bare Al and bare N)", "r²SCAN+rVV10": -2.08, "HSE06-D3(BJ)": -2.1, "rev-vdW-DF2": -1.93, "RPBE": -1.51, "ωB97M-V": -2.06}], "agreement": {"margin": 0.03, "all methods but RPBE": {"on_each_member's_sign": {"agree": 2, "disagree": 0}, "on_each_pair's_order": {"agree": 1, "disagree": 0}}, "all methods": {"on_each_member's_sign": {"agree": 2, "disagree": 0}, "on_each_pair's_order": {"agree": 1, "disagree": 0}}, "HSE06-D3(BJ) against r²SCAN+rVV10": {"on_each_member's_sign": {"agree": 2, "disagree": 0}, "on_each_pair's_order": {"agree": 1, "disagree": 0}, "mean_difference": -0.005, "mean_absolute_difference_as_percent_of_the_mean_size": 0.6, "mean_absolute_difference_in_changes_between_members_as_percent_of_their_mean_size": 4.5}, "rev-vdW-DF2 against r²SCAN+rVV10": {"on_each_member's_sign": {"agree": 2, "disagree": 0}, "on_each_pair's_order": {"agree": 1, "disagree": 0}, "mean_difference": 0.155, "mean_absolute_difference_as_percent_of_the_mean_size": 6.4, "mean_absolute_difference_in_changes_between_members_as_percent_of_their_mean_size": 1.5}, "ωB97M-V against r²SCAN+rVV10": {"on_each_member's_sign": {"agree": 2, "disagree": 0}, "on_each_pair's_order": {"agree": 1, "disagree": 0}, "mean_difference": 0.015, "mean_absolute_difference_as_percent_of_the_mean_size": 0.6, "mean_absolute_difference_in_changes_between_members_as_percent_of_their_mean_size": 1.5}, "RPBE against r²SCAN+rVV10": {"on_each_member's_sign": {"agree": 2, "disagree": 0}, "on_each_pair's_order": {"agree": 1, "disagree": 0}, "mean_difference": 0.58, "mean_absolute_difference_as_percent_of_the_mean_size": 24.0, "mean_absolute_difference_in_changes_between_members_as_percent_of_their_mean_size": 3.0}}}]}